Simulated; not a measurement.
{"formula": "MgZn4Co6O16", "space_group": "Cm", "property": "magnetic ordering temperature, exchange couplings and magnons", "method": {"name": "r²SCAN+U (U = 2.3 eV on Co) fit to collinear orders' energies, with a classical Monte Carlo", "program": "The DFT code and UppASD 6.0.2", "known_error": "On oxides and fluorides with a U it was mostly too low, and came within a quarter of the measured ordering temperature for 7 of 9 in our first test but only 1 of 11 in a second, where it gave 0.1 to 2 times the measured one, and it was far too high for a ferromagnetic iodide."}, "notes": ["These values belong to the calculated collinear order, which may well not be the real one, and another order would have others.", "The couplings are from the energies of collinear orders, with the relaxed crystal held. 24 runs were made, in cells of up to 54 atoms. The k-meshes have 36 to 75 points.", "The Curie–Weiss temperature is much rougher than an ordering temperature, and can have the wrong sign where couplings compete.", "A coupling's neighbours are the number of such pairs that an atom of its first site has, on average.", "With the same couplings, quantum spins S would have mean-field and Curie–Weiss temperatures (S + 1)/S times as large as these classical ones.", "With a U the couplings and magnons may still be too strong. Classical spins order too low, which can hide that in the temperature.", "An element's sites are numbered as they come in the structure.", "The remaining notes are on the crystal's structure and ground state.", "In our tests on oxides, the gap in r²SCAN with a U missed measured ones by 0.5 eV on average, and was about as often too wide as too narrow.", "r²SCAN+U can choose the wrong magnetic order, or give one to a crystal that really has none."], "caution": "Some of these results are doubtful; see the notes after them.", "structure": {"cell": {"a": 9.798, "b": 5.76, "c": 10.543, "beta": 116.06}, "sites": [["Mg", "2a", -0.0012, 0, -0.0019], ["Zn", "2a", 0.0945, 0, 0.5274], ["Zn", "2a", 0.2844, 0, 0.93], ["Zn", "2a", 0.6009, 0, 0.1381], ["Zn", "2a", 0.7284, 0, 0.4385], ["Co", "2a", 0.1513, 0, 0.269], ["Co", "2a", 0.6965, 0, 0.7445], ["Co", "4b", 0.3924, 0.2464, 0.2531], ["Co", "4b", 0.4495, 0.2436, 0.7417], ["O", "2a", 0.0679, 0, 0.8475], ["O", "2a", 0.3293, 0, 0.6475], ["O", "2a", 0.3592, 0, 0.3548], ["O", "2a", 0.4084, 0, 0.1364], ["O", "2a", 0.5795, 0, 0.8476], ["O", "2a", 0.8177, 0, 0.6419], ["O", "2a", 0.8742, 0, 0.3638], ["O", "2a", 0.9345, 0, 0.1548], ["O", "4b", 0.0655, 0.2693, 0.6465], ["O", "4b", 0.1061, 0.2262, 0.3714], ["O", "4b", 0.1757, 0.2105, 0.142], ["O", "4b", 0.3458, 0.2751, 0.8571]], "relaxed_in": "r²SCAN+U (U = 2.3 eV on Co)", "starting_structure": "a calculated one from the Alexandria database"}, "values": {"curie_temperature_K": 18, "mean_field_temperature_K": 99, "curie_weiss_temperature_K": 86, "model_keeps_the_order": true, "magnon_bandwidth_meV": 83, "mean_spins_with_what_they_induce_μB": {"Co1": 1.0, "Co2": 1.0, "Co4": 1.0}, "chief_couplings": [{"pair": "Co2–Co4", "distance_Å": 2.79, "neighbours": 2, "J_meV": 13.0}, {"pair": "Co2–Co4", "distance_Å": 2.9, "neighbours": 2, "J_meV": 1.3}, {"pair": "Co2–Co4", "distance_Å": 4.96, "neighbours": 2, "J_meV": -0.5}, {"pair": "Co2–Co4", "distance_Å": 4.98, "neighbours": 2, "J_meV": -0.44}, {"pair": "Co4–Co4", "distance_Å": 2.81, "neighbours": 1, "J_meV": 11.8}, {"pair": "Co4–Co4", "distance_Å": 2.95, "neighbours": 1, "J_meV": 1.4}, {"pair": "Co4–Co4", "distance_Å": 4.9, "neighbours": 2, "J_meV": -0.46}, {"pair": "Co1–Co2", "distance_Å": 5.49, "neighbours": 1, "J_meV": -0.44}, {"pair": "Co1–Co2", "distance_Å": 5.63, "neighbours": 2, "J_meV": 0.26}, {"pair": "Co1–Co1", "distance_Å": 5.68, "neighbours": 4, "J_meV": 3.0}, {"pair": "Co2–Co2", "distance_Å": 5.68, "neighbours": 4, "J_meV": -0.29}]}, "ground_state": {"method": "r²SCAN+U", "program": "dft", "energy_above_hull_meV_per_atom": 132, "magnetic_order": "ferromagnetic", "kind_of_order_is_decided_in_this_method": false}, "notes_on_the_results": {"notes": ["They are fitted to E = −Σ J e·e over pairs of unit vectors, so a positive J favours parallel spins. There are 16 couplings, out to 5.7 Å, which take in those of longer bonds. Of the couplings, 5 are too small to tell from none, and taken as none. The fit misses the energies by 0.08 meV per spin, where those energies span 16 meV per spin.", "All of one atom's couplings add up to: Co1 +12.0, Co2 +25.6, Co4 +25.7 meV.", "In the model this order is stable against every small turn, so no spiral, canting or other order lies lower.", "In one direction its order has next to no stiffness, since its layers or chains are hardly coupled or since couplings cancel, and a lone layer or chain of such spins never quite orders. So the Monte Carlo's figure is only an estimate: the temperature at which the order spreads across the finite sample that was simulated, or across one of its layers. Whether and where the real crystal orders would depend on its anisotropy and on quantum fluctuations, which are left out.", "The magnons are from linear spin-wave theory without anisotropy, and some spins twist almost freely, at least in one direction, so no stiffness is given for the long waves.", "The remaining notes are on the crystal's structure and ground state.", "The magnetic order is undecided, since the lowest states are too close to rank with confidence."]}, "run_times": {"this_property": ["r²SCAN+U single point, 24 runs (spin-polarised): from 57 s to 7.3 min (both of those: 54 atoms, 45 k-points) on 16 vCPUs (AMD EPYC), summing to 79 min.", "UppASD, classical Heisenberg Monte Carlo temperature scan with the model's ground state and spin waves (4 spins and 19 couplings per cell, supercells of some thousands of spins): 42 s on 16 vCPUs (AMD EPYC).", "Together these used 21 vCPU-hours."]}}